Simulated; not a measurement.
{"property": "adsorption energy", "adsorbate": "CO", "adsorbate_name": "carbon monoxide", "adsorbate_formula": "CO", "surface": "bare ZrN(100)", "series": ["Adsorption of CO on the bare (100) faces of cubic nitrides and carbides, changing the compound"], "definition": "The energy of the slab with one adsorbate, less those of the relaxed clean slab and the free adsorbate, so that a negative one means binding. It has no zero-point, thermal or spin–orbit term.", "method": "Plane-wave PAW DFT, with a dipole correction and Gaussian smearing of 0.2 eV, extrapolated to none. r²SCAN+rVV10 relaxed the slabs at a cutoff of 570 eV with a shifted 2×2 mesh, and their energies are single points with a Γ-centred 3×3 mesh. rev-vdW-DF2, vdW-DF2 and RPBE each relaxed the lowest structure and its references again, with no search of its own (so a looser form may be lower in it) and with the slab scaled to its own lattice, at 510 eV (570 for vdW-DF2). The free adsorbate is in a box, at Γ with 0.01 eV of smearing. The DFT code's cutoffs are the middle of a smooth edge, and its single points have its search for lower electronic states. The slab's runs have no spin.", "slab": "The slab was cut from the bulk crystal, with 4 atomic layers. The lowest 2 are held at the bulk's places. Its cell has 52 Zr and 52 N, and one adsorbate on one side, which is 0.73 per nm².", "search": "The learned potential PET-MAD with D3 and another learned potential proposed poses from 208 starts and 24 further moves. DFT took a few steps in 5 trials, and went on to relax 4. The search was for the whole molecule, and didn't look for its reactions, whose products may lie much lower. Starts were put in contact, so a barrier may lie between the gas and a structure here.", "known_errors": "Against 5 measured energies of small molecules on RuO₂, IrO₂ and TiN, r²SCAN+rVV10 failed our check. It missed them by 0.47 eV on average (41% of their mean), mostly binding too strongly. The other methods' errors in the energies were 31% in rev-vdW-DF2, 17% in vdW-DF2 and 36% in RPBE. Against the RPA on its own structures, on Cu, Ru, Mo and TiN, r²SCAN+rVV10 bound molecules more strongly by 0.42 eV on average (44%, in 38 cases), and atoms and radicals by 0.45 eV (12%, in 17). rev-vdW-DF2 did so by 21% and 13%. In 70 random cases, two searches that were at least as thorough as this one differed by over 0.05 eV in five (by up to 1.2 eV, or about 50%), and in a sixth only one of them found a minimum with the molecule whole. So a lower structure is missed in a few per cent or more. In 25 cases, 1.3 to 2 times the area moved the energy by 0.02 eV on average (1%), and 0.19 at most. On ten metallic faces two more held layers moved CO's and O's energies by 0.06 eV on average (2%), and by 0.13 at most.", "doubts": ["Some of these results are doubtful; see the notes after them."], "adsorption_energy_eV": {"r²SCAN+rVV10": -1.27, "rev-vdW-DF2": -1.06, "vdW-DF2": -0.9, "RPBE": -0.73}, "agreement": "The 4 functionals agree on the sign. They span 0.54 eV, or 43% of r²SCAN+rVV10's value.", "log10_of_the_desorption_rate_per_s": {"about": "Only an estimate, which takes the binding energy for the barrier. Its prefactor of 1e15 per second is assumed, and could be off by two or three powers of ten. Each 0.1 eV of error in the energy is about another, and r²SCAN+rVV10 mostly binds too strongly, so the true rate is probably higher, and may lie outside the range. A reaction may come first.", "150 °C": {"r²SCAN+rVV10": 0, "range_over_the_functionals": [0, 6]}, "300 °C": {"r²SCAN+rVV10": 4, "range_over_the_functionals": [4, 9]}}, "in_r²SCAN+rVV10": {"geometry": {"about": "A bond here is a distance within 0.4 Å of the sum of two covalent radii, or 0.3 Å with H.", "binding": "Its C is bonded to 2 Zr of the surface; its O is bonded to 1 Zr of the surface.", "bonds_to_the_surface": {"adsorbate C to surface Zr (which had 5 N among its neighbours)": {"ang": [2.24, 2.5], "bond_index_ICOBI": [0.71, 0.29]}, "adsorbate O to surface Zr (which had 5 N among its neighbours)": {"ang": [2.4], "bond_index_ICOBI": [0.27]}}, "height_of_its_lowest_C_over_the_outermost_N_and_Zr_ang": 1.87, "its_most_changed_bonds_free_and_adsorbed_ang": {"C–O": [[1.126, 1.204]]}, "largest_move_in_the_slab_but_for_H_ang": {"Zr": 0.17}, "shortest_distance_to_its_periodic_images_ang": 10.79}, "parts_of_the_energy_eV": {"straining_the_slab": 0.59, "straining_the_adsorbate": 0.31, "joining_the_two_in_those_shapes": -2.17}, "rVV10's_term_within_the_whole_eV": -0.15, "bader_charges_e": {"net_on_the_adsorbate's_atoms": -0.8, "at_its_closest_bonds_before_and_after": {"adsorbate O": [-1.21, -1.28], "adsorbate C": [1.21, 0.48], "surface Zr (which had 5 N among its neighbours)": [1.99, 1.98]}}, "dipole_of_the_free_adsorbate_debye": 0.18, "work_function_clean_and_covered_eV": [2.3, 2.7], "d_band_centre_of_the_clean_site_from_the_fermi_level_eV": {"Zr": 1.4}, "vibrations": {"about": "Harmonic and unscaled. The slab is fixed but for atoms bonded to the adsorbate (unless 6.5 or more times as heavy as their partner), so some modes are partly the slab's. The zero-point change is with all of it fixed. The adsorbed list has only modes with over 12% of their kinetic energy on the adsorbate. Modes against the surface are rough, and those under 100 cm⁻¹ aren't listed.", "free_per_cm": [2196], "adsorbed_per_cm": [1633, 444, 360, 310, 196, 152, 100], "change_of_zero_point_energy_on_adsorption_eV": 0.05}, "other_relaxed_structures": [{"binding": "Its C is bonded to 1 Zr of the surface.", "closest_bonds": ["adsorbate C to surface Zr (which had 5 N among its neighbours), 2.29 Å"], "energy_from_the_same_zero_eV": -1.13}, {"binding": "Its C is bonded to 1 N and 3 Zr of the surface; its O is bonded to 2 Zr of the surface.", "closest_bonds": ["adsorbate C to surface Zr (which had 5 N among its neighbours), 2.32 Å", "adsorbate O to surface Zr (which had 5 N among its neighbours), 2.32 Å"], "energy_from_the_same_zero_eV": -1.09}, {"binding": "Its O is bonded to 1 Zr of the surface; its C is bonded to 1 N and 3 Zr of the surface.", "closest_bonds": ["adsorbate O to surface Zr (which had 5 N among its neighbours), 2.22 Å", "adsorbate C to surface Zr (which had 5 N among its neighbours), 2.36 Å"], "energy_from_the_same_zero_eV": -1.09}], "structure": {"about": "In Å, from the slab's nearest atom, with z along the outward normal.", "cell_ang": [[11.67, 0.0, 0.0], [0.0, 11.67, 0.0], [0.0, 0.0, 24.0]], "adsorbate": ["C -1.11 0.74 1.79", "O -2.02 1.35 2.30"], "nearest_atoms_of_the_slab": ["Zr 0.00 0.00 0.00", "Zr -2.56 1.70 -0.01", "N -0.34 2.30 -0.11", "N -2.27 -0.57 -0.12", "N -4.88 1.30 -0.03", "N -3.07 4.00 -0.03", "N 2.32 0.41 -0.03", "N 0.51 -2.30 -0.03", "Zr -1.74 -2.75 -0.15", "Zr 1.87 2.66 -0.15"]}}, "as_the_other_functionals_relaxed_it": {"rev-vdW-DF2": {"lattice_longer_by_percent": 0.0, "bond_from_its_C_to_Zr_ang": 2.26}, "vdW-DF2": {"lattice_longer_by_percent": 2.4, "bond_from_its_C_to_Zr_ang": 2.28}, "RPBE": {"lattice_longer_by_percent": 0.9, "binding": "Its C is bonded to 1 Zr of the surface.", "bond_from_its_C_to_Zr_ang": 2.31}}, "orbital_levels_from_the_vacuum_eV": {"about": "An empty level within 1.2 eV of the vacuum is left out.", "r²SCAN+rVV10": {"free_adsorbate": {"highest_filled": -9.43, "lowest_empty": -1.61}}}, "notes_on_the_results": {"doubts": ["In r²SCAN+rVV10, the DFT code gave the warning density_in_vacuum for the slab with the adsorbate.", "In rev-vdW-DF2, the DFT code gave the warning density_in_vacuum for the slab with the adsorbate.", "In RPBE, the DFT code gave the warning density_in_vacuum for the slab with the adsorbate."]}, "runs_below": "They are those on the slab with its adsorbate, and any that ran out of memory. The references' had like inputs, and are left out with their warnings. The first steps were stopped after six on purpose, which the DFT code can call a failure.", "run_times": ["relaxations with a learned potential, and not DFT (106 atoms): 22 s on one shared H100.", "search for poses with the learned potential PET-MAD-S 1.6.0 and D3 (106 atoms): 375 s on 16 vCPUs (Intel Xeon).", "r²SCAN+rVV10 first steps from several poses in the DFT code, 2 runs (106 atoms): 559 to 788 s each on 8 vCPUs (AMD EPYC, Intel Xeon).", "r²SCAN+rVV10 relaxation (106 atoms): 514 s on 8 vCPUs (Intel Xeon).", "r²SCAN+rVV10 forces at displaced structures, for vibrations, in the DFT code (106 atoms): 4,227 s on 8 vCPUs (Intel Xeon).", "r²SCAN+rVV10 single point, 4 runs (106 atoms): 205 to 469 s each on 16 vCPUs (AMD EPYC, Intel Xeon).", "rev-vdW-DF2 relaxation (106 atoms): 272 s on 8 vCPUs (Intel Xeon).", "rev-vdW-DF2 single point (106 atoms): 81 s on 16 vCPUs (AMD EPYC).", "vdW-DF2 relaxation (106 atoms): 218 s on 8 vCPUs (AMD EPYC).", "vdW-DF2 single point (106 atoms): 166 s on 16 vCPUs (Intel Xeon).", "RPBE relaxation (106 atoms): 776 s on 8 vCPUs (AMD EPYC).", "RPBE single point (106 atoms): 61 s on 16 vCPUs (AMD EPYC)."]}